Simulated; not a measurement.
{"formula": "AgMgNiCl6", "space_group": "C2/c", "property": "relaxed structure and formation energy", "method": {"name": "r²SCAN+U (U = 2.4 eV on Ni)", "program": "dft", "known_error": "On oxides and halides with a U in our tests, it missed measured formation enthalpies by 0.03 eV per atom and volumes by 1% on average. Its competing phases and elements may have used any of our builds. Put on one zero, their energies agreed within 0.13 meV per atom in nine of ten, but about one magnetic run in fifty ended in another state."}, "notes": ["A learned potential took the relaxation's first steps, and DFT finished it. No distortion of lower symmetry was looked for, except any that an order of spins or orbitals brings, so the crystal may be unstable against one.", "The hull is built from a list of measured and predicted phases of these elements, in the same method. Most of those were relaxed by a learned potential and then loosely by DFT, which in a few left the potential's cell as it was.", "The energies of the metals with a U, and of O₂, F₂ and Cl₂, each have a shift that is fitted to measured formation enthalpies.", "A label such as Cl1 counts that element's sites, in the structure's order.", "The formation energy is relative to fcc Ag, hcp Mg, Ni's fitted energy and Cl₂'s fitted energy.", "Our list of phases has no other structure of this formula, so none was compared.", "r²SCAN+U can choose the wrong magnetic order, or give one to a crystal that really has none."], "caution": "Some of these results are doubtful; see the notes after them.", "values": {"formation_energy_eV_per_atom": -1.175, "energy_above_hull_meV_per_atom": 59, "band_gap_eV": 0.0, "states_at_fermi_level_per_eV_per_atom": 0.08, "unenhanced_sommerfeld_coefficient_mJ_per_K2_per_mol_of_atoms": 0.19, "density_g_per_cm3": 3.46, "volume_Å3_per_atom": 21.52, "magnetic_order": "ferrimagnetic", "kind_of_order_is_decided_in_this_method": true, "net_moment_μB_per_formula_unit": 1.0, "dimensions_of_bonding": 3, "is_polar": false, "nearest_neighbours_Å": {"Ni–Cl": 2.36, "Mg–Cl": 2.42, "Ag–Cl": 2.53}, "neighbours": {"Ag": "6 Cl (2 at 2.53, 2 at 2.54 and 2 at 2.91 Å) [AgCl₆ octahedron, uneven bonds, angles 86 to 94°]", "Mg": "6 Cl (2 at 2.42, 2 at 2.52 and 2 at 2.55 Å) [MgCl₆ octahedron, angles 81 to 94°]", "Ni": "6 Cl (2 at 2.36, 2 at 2.41 and 2 at 2.43 Å) [NiCl₆ octahedron]", "Cl1": "1 Ni at 2.41 Å, 1 Ag at 2.54 Å and 1 Mg at 2.55 Å", "Cl2": "1 Ni at 2.36 Å, 1 Mg at 2.42 Å and 1 Ag at 2.91 Å", "Cl3": "1 Ni at 2.43 Å, 1 Mg at 2.52 Å and 1 Ag at 2.53 Å"}, "shortest_distances_of_other_pairs_Å": {"Mg–Ni": 3.55}, "lowest_mixture_of_other_formulas": [{"formula": "AgCl2", "space_group": "C2/m", "share_of_atoms": 0.333, "formation_energy_eV_per_atom": -0.508, "structure_is_by_analogy": true}, {"formula": "MgCl2", "space_group": "R-3m", "share_of_atoms": 0.333, "formation_energy_eV_per_atom": -2.148, "structure_is_from": "the Materials Project"}, {"formula": "NiCl2", "space_group": "R-3m", "share_of_atoms": 0.333, "formation_energy_eV_per_atom": -1.044, "structure_is_from": "the Materials Project"}], "energy_above_that_mixture_meV_per_atom": 59}, "structure": {"cell": {"a": 6.14, "b": 10.954, "c": 11.529, "beta": 92.05}, "sites": [["Ag", "4a", 0, 0, 0], ["Mg", "4e", 0, 0.3145, 0.25], ["Ni", "4e", 0, 0.6509, 0.25], ["Cl", "8f", 0.1577, 0.4912, 0.3692], ["Cl", "8f", 0.1774, 0.198, 0.8638], ["Cl", "8f", 0.1883, 0.1539, 0.3739]], "relaxed_in": "r²SCAN+U (U = 2.4 eV on Ni)", "before_relaxation": {"source": "a calculated one from the Alexandria database", "space_group": "P-31c", "cell": {"a": 6.224, "c": 11.754}, "sites": [["Ag", "2b", 0, 0, 0], ["Mg", "2c", "1/3", "2/3", 0.25], ["Ni", "2d", "2/3", "1/3", 0.25], ["Cl", "12i", 0.0217, 0.3666, 0.6352]]}}, "notes_on_the_results": {"notes": ["The states at the Fermi level are averaged over about 0.1 eV. Its bands overlap so little that this average may be what gives it most of them, so they and the Sommerfeld coefficient are only rough.", "The crystal's relaxation began in space group P-31c with 18 atoms in the primitive cell, and didn't keep that symmetry.", "Through its 6 Cl, Ag shares corners with 6 Mg and 6 Ni. Through its 6 Cl, Mg shares edges with 3 Ni, and corners with 6 Ag. Through its 6 Cl, Ni shares edges with 3 Mg, and corners with 6 Ag.", "Occupations of the d shells' natural orbitals, out of 1 for each spin, with U = 2.4 eV on Ni: Ni, majority 1.00 × 3, 0.98 × 2 and minority 1.00 × 3, 0.20, 0.18.", "The electrons with a U may settle in several states, and this is the lowest that a search found in this cell.", "It has no gap, as the valence and conduction bands overlap, by at least 0.03 eV.", "The crystal comes out as a metal with its U, which suits insulators: a U favours moments, and an order of charges or orbitals that would open a gap can be missed."]}, "run_times": {"relaxation_and_ground_state": ["The learned potential PET-OMat, first guess at the structure, which DFT may not use (18 atoms): 11 s on 4 vCPUs (AMD EPYC).", "r²SCAN+U single point, 10 runs (18 atoms): from 19 s (75 k-points, light settings) to 70 s (75 k-points, spin-polarised, light settings) on 4 vCPUs (Intel Xeon), summing to 6.0 min.", "r²SCAN+U single point, 32 runs (spin-polarised): from 9 s (18 atoms, 108 k-points, light settings) to 3.7 min (36 atoms, 128 k-points) on 16 vCPUs (Intel Xeon), summing to 22 min.", "r²SCAN+U search for the lowest filling of the orbitals, 3 runs (spin-polarised, light settings): from 33 s (18 atoms, 12 k-points) to 67 s (36 atoms, 4 k-points) on 4 vCPUs (Intel Xeon), summing to 2.5 min.", "r²SCAN+U relaxation, 4 runs (spin-polarised): from 24 s (18 atoms, 144 k-points, 5 steps) to 1.9 min (36 atoms, 54 k-points, 10 steps) on 16 vCPUs (Intel Xeon), summing to 4.3 min.", "r²SCAN+U single point (36 atoms, 54 k-points, spin-polarised, light settings): 3.0 min on 16 vCPUs (Intel Xeon).", "r²SCAN+U single point with band energies, 4 runs (18 atoms, 256 k-points, spin-polarised): from 48 s (bands at 30 k-points) to 95 s (bands at 22 k-points) on 16 vCPUs (Intel Xeon), summing to 4.6 min.", "Together these used 9.6 vCPU-hours."]}}